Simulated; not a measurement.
{"formula": "PrMgSn", "space_group": "Pnma", "property": "electric field gradients and quadrupole couplings", "method": {"name": "r²SCAN", "program": "our DFT code", "known_error": "In our tests on 74 crystals, none a known magnet or with a U, 83 quadrupole couplings lay typically 10% from the measured ones, but small ones can be far off, and in four salts with nearly degenerate d orbitals Fe's Mössbauer splittings were mostly 1.6 to 3 times too large."}, "notes": ["The gradients are for atoms at rest. Vzz is the tensor's principal value of largest size. A coupling is the size of eQVzz/h, for the isotope's tabulated quadrupole moment Q (Stone, IAEA, INDC(NDS)-0833, 2021).", "Spin–orbit coupling is left out, which can move the gradients at and beside Sn. In our tests it moved some heavy elements' by next to nothing, and Bi's in Bi₂Se₃ by over half.", "The gradients are those of the magnetic state, whose order, uneven filling of the orbitals or slight distortion can give a site a gradient or an asymmetry that the structure's symmetry forbids. Where it makes a site's atoms differ, the largest is given. An NQR line leaves out the hyperfine field of that order, which would split it.", "In our tests on five metals of lanthanides with 4f in the core, each relaxed in both codes, our DFT code's and VASP's gradients at atoms other than the lanthanide and Pt differed by up to a quarter, and small ones and their asymmetries by more.", "Any hyperfine field from the 4f moments of Pr is left out.", "The remaining notes are on the crystal's structure and ground state.", "A real form can lie above another if it is made at high pressure or temperature. DFT can also misrank two forms, as r²SCAN puts rutile above anatase, and hcp Co above bcc.", "Pr is calculated as trivalent, with its 4f electrons held in the core, so their moment and levels are left out. Its PAW file is pslibrary's, regenerated with an added f projector that was set by agreement with VASP.", "The ground state's values with spin–orbit coupling are our DFT code's without it, plus the changes that VASP finds in r²SCAN, since our DFT code can't add it with our PAW files that hold 4f electrons in the core.", "r²SCAN can give a metal moments that are too large, or that the real one lacks, and can choose the wrong order."], "caution": "Some of these results are doubtful; see the notes after them.", "structure": {"cell": {"a": 7.833, "b": 4.631, "c": 9.085}, "sites": [["Pr", "4c", 0.0197, 0.25, 0.178], ["Mg", "4c", 0.1526, 0.25, 0.5656], ["Sn", "4c", 0.2746, 0.25, 0.8832]], "relaxed_in": "r²SCAN", "starting_structure": "a calculated one from the Materials Project"}, "values": {"sites": {"Pr": {"Vzz_1e21_V_per_m2": null}, "Mg": {"Vzz_1e21_V_per_m2": 0.45, "asymmetry": 0.77, "Vzz_axis": "at 77° to its shortest bond (to Sn)", "isotope": "25Mg", "quadrupole_coupling_size_MHz": 2.17, "highest_NQR_line_MHz": 0.597}, "Sn": {"Vzz_1e21_V_per_m2": 11.6, "asymmetry": 0.13}}}, "ground_state": {"method": "r²SCAN", "program": "our DFT code", "energy_above_hull_meV_per_atom": 22, "magnetic_order_without_4f_moments": "ferromagnetic"}, "notes_on_the_results": {"notes": ["In 10²¹ V/m², Vzz comes out as +3.8 (asymmetry 0.99) at Pr. That isn't given as a value, since the 4f electrons are frozen as a round shell, which leaves out their own gradient.", "At Sn, a coarser mesh of k-points may change the gradient by up to a quarter, or by 0.04 × 10²¹ V/m² where it is small.", "Where the asymmetry is near 1, Vzz's sign and axis say little.", "The remaining notes are on the crystal's structure and ground state.", "The crystal lies 22 meV per atom above another structure of this formula, one from the Materials Project in space group I4/mmm."]}, "run_times": {"this_property": ["Our DFT code, r²SCAN single point with electric field gradients, 2 runs (12 atoms, spin-polarised): 43 s (280 k-points) and 1.9 min (588 k-points) on 16 vCPUs."]}}